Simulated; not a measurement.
{"material": "amorphous Si₅₆Ca₄₄ oxide", "family": "silicate glasses and oxynitrides", "design": {"base": "Si", "second": "Ca", "second_percent": 44, "third": null, "third_percent": 0, "fourth": null, "fourth_percent": 0, "nitrogen": 0}, "nominal_atomic_percent": {"Ca": 17.19, "O": 60.94, "Si": 21.88}, "method": "One cell of this glass, which learned potentials quenched from the melt and DFT then relaxed. One cell's values scatter about the glass's. Springs kept the hot anions from pairing. So fast a quench leaves more disorder than a real glass has, and the composition may really crystallise or unmix. VASP then calculated the cells in r²SCAN+rVV10 at one k-point, without spin. A cell counts as relaxed if no force is over 0.15 eV/Å. A learned potential proposes how the ions follow a strain or a field, and directions in which it slides are pinned. That can leave one cell's modulus a fifth too high. The moduli are Voigt's averages, an upper bound. Neighbours are counted within 1.32 times the cation's usual distance to its three nearest anions, and their means are over the cations. The mean bond length averages each kind of bond's median. The formation energy is from the elements' crystals and molecules, whose runs had their own cutoff and k-meshes, with no correction. The electrons' responses are plain r²SCAN's. The spectrum is of independent electrons on a finer mesh, with the empty bands raised by HSE06's shift. Tauc's line is fitted where α is 30,000 to 200,000 per cm, and no gap is given where it ends well below the cells' lowest transitions. The index is at 633 nm, from ε∞ in a finite field, with that spectrum's dispersion.", "check_against_measurements": {"summary": "Against measurements on dense films and bulk glasses of oxides and oxynitrides, this method's mean error, and its root-mean-square error in a change, were: density 1% low and 5% (45 cases); Young's modulus 18% low and 21% (29 cases); index 1% high and 3% (34 cases); dielectric constant κ 3% low and 37% (76 cases); Tauc gap 13% low and 23% (31 cases, and 1 with no value). Over amorphous materials of all sorts, they were 1% high and 2% for 50 bond lengths, and 1% high and 13% for 53 coordination numbers. No formation energy or thermal conductivity was compared.", "properties": {"density": {"bar": "met", "least_change_taken_as_resolved": "12%"}, "Young's modulus": {"bar": "missed, with an error in a change of 21% (23% among films), against a bar of 11% and 64% for predicting no change", "least_change_taken_as_resolved": "26%"}, "refractive index": {"bar": "missed, with an error in a change of 4.1% among films, against a bar of 3.5% and 19% for predicting no change", "least_change_taken_as_resolved": "7%"}, "dielectric constant κ": {"bar": "missed, with an error in a change of 37% (45% among films), against a bar of 15% and 90% for predicting no change", "least_change_taken_as_resolved": "57%"}, "Tauc gap": {"bar": "missed, with an error in a change of 23%, against a bar of 9% and 39% for predicting no change", "least_change_taken_as_resolved": "26%"}, "mean bond length": {"bar": "missed, with an error in a change of 2.7% among films, against a bar of 2% and 22% for predicting no change", "least_change_taken_as_resolved": "4%"}, "mean coordination number": {"bar": "missed, with an error in a change of 13% (15% among films), against a bar of 10% and 69% for predicting no change", "least_change_taken_as_resolved": "17%"}}}, "atoms_in_the_cell": {"Ca": 17, "O": 61, "Si": 22}, "density_g_per_cm3": 2.772, "youngs_modulus_gpa": 71.911, "mean_coordination": 4.897, "mean_bond_length_angstrom": 2.031, "formation_energy_ev_per_atom": -3.171, "bulk_modulus_gpa": 54.884, "shear_modulus_gpa": 28.054, "failures": [], "structure_from_the_learned_potential": {"cubic_cell_side_angstrom": 11.166, "positions_angstrom": {"Ca": [[9.141, 3.341, 2.052], [7.272, 8.727, 4.858], [2.126, 6.863, 7.977], [0.667, 3.053, 6.673], [1.752, 8.429, 11.149], [4.988, 3.687, 0.67], [10.376, 6.046, 6.079], [10.895, 4.862, 9.341], [6.097, 6.64, 8.755], [1.795, 0.409, 3.756], [10.16, 10.484, 0.481], [3.872, 8.18, 5.039], [9.018, 0.377, 7.977], [5.747, 1.588, 7.077], [5.324, 4.959, 6.35], [1.033, 4.188, 2.838], [7.009, 0.95, 0.216]], "O": [[8.103, 10.695, 4.274], [11.052, 0.994, 7.401], [6.197, 5.166, 10.444], [1.111, 4.672, 5.133], [1.929, 1.346, 5.911], [9.224, 7.14, 4.468], [8.457, 5.655, 0.533], [3.332, 10.539, 10.69], [5.22, 3.001, 3.037], [9.539, 7.63, 1.818], [2.756, 4.864, 1.288], [6.269, 3.096, 5.444], [0.877, 7.563, 6.082], [2.687, 8.792, 8.998], [5.225, 9.687, 4.045], [7.145, 4.641, 3.348], [3.732, 11.11, 2.107], [10.178, 5.197, 2.881], [8.676, 0.54, 1.732], [4.14, 5.694, 8.427], [6.264, 0.359, 2.485], [10.745, 6.798, 8.305], [3.677, 3.84, 5.01], [7.813, 2.371, 7.909], [0.016, 2.377, 1.995], [2.798, 5.889, 3.557], [2.538, 2.49, 3.153], [0.626, 9.726, 1.91], [7.092, 7.11, 2.361], [3.198, 7.531, 1.415], [11.034, 9.546, 4.537], [2.319, 9.274, 3.877], [8.656, 4.271, 9.567], [4.367, 3.174, 7.792], [3.337, 3.948, 10.2], [10.777, 1.288, 10.756], [3.278, 6.173, 6.058], [5.002, 5.634, 2.174], [4.797, 1.485, 0.2], [2.203, 0.343, 8.507], [10.854, 8.981, 9.929], [10.254, 9.177, 7.198], [6.956, 10.679, 7.294], [6.201, 8.985, 9.305], [0.856, 3.673, 11.101], [1.541, 6.08, 10.362], [1.843, 4.334, 8.136], [7.304, 5.085, 7.482], [9.843, 4.11, 7.314], [2.116, 1.42, 0.617], [4.537, 10.597, 8.171], [0.472, 7.345, 3.177], [5.588, 8.383, 6.846], [7.809, 2.157, 3.514], [1.474, 10.041, 6.556], [8.568, 8.18, 8.847], [7.653, 8.24, 0.115], [7.412, 3.206, 0.506], [5.769, 6.622, 4.573], [8.221, 10.582, 10.11], [4.363, 1.032, 4.388]], "Si": [[0.306, 9.043, 6.047], [7.824, 0.502, 3.089], [3.446, 4.225, 8.545], [4.91, 11.027, 3.272], [6.238, 6.019, 3.191], [8.323, 3.907, 7.923], [8.169, 7.137, 1.159], [7.611, 4.554, 10.792], [3.519, 0.606, 0.59], [0.868, 8.93, 3.3], [5.835, 9.651, 7.797], [0.617, 2.073, 0.514], [3.889, 2.583, 3.952], [10.222, 8.283, 8.634], [2.119, 4.725, 10.95], [1.356, 0.405, 7.098], [10.094, 6.794, 3.153], [6.619, 3.189, 3.92], [3.445, 6.165, 2.091], [2.642, 5.168, 5.028], [3.158, 10.313, 9.052], [7.718, 9.083, 9.898]]}}, "structure_relaxed_by_dft": {"cubic_cell_side_angstrom": 11.087, "positions_angstrom": {"Ca": [[9.172, 3.201, 2.003], [7.236, 8.695, 4.913], [2.058, 6.778, 7.931], [0.614, 2.992, 6.575], [1.746, 8.355, 11.064], [4.927, 3.657, 0.713], [10.215, 5.938, 6.048], [10.782, 4.753, 9.307], [5.965, 6.609, 8.776], [1.668, 0.533, 3.472], [10.085, 10.409, 0.443], [3.827, 8.145, 5.046], [8.878, 0.364, 7.793], [5.634, 1.536, 6.954], [5.28, 4.959, 6.343], [1.096, 4.188, 2.767], [7.01, 1.003, 0.19]], "O": [[8.119, 10.619, 4.277], [10.922, 0.94, 7.29], [6.076, 5.076, 10.384], [1.098, 4.619, 5.054], [1.847, 1.262, 5.752], [9.212, 7.038, 4.387], [8.331, 5.757, 0.441], [3.339, 10.45, 10.579], [5.292, 3.01, 3.024], [9.535, 7.62, 1.757], [2.828, 4.896, 1.271], [6.273, 3.121, 5.442], [0.806, 7.423, 6.017], [2.65, 8.709, 8.915], [5.226, 9.621, 4.074], [7.209, 4.663, 3.371], [3.748, 11.026, 2.09], [10.162, 5.145, 2.715], [8.659, 0.571, 1.721], [4.051, 5.606, 8.409], [6.261, 0.368, 2.494], [10.606, 6.684, 8.268], [3.671, 3.831, 4.971], [7.644, 2.318, 7.893], [0.143, 2.205, 2.132], [2.819, 5.904, 3.539], [2.665, 2.534, 3.003], [0.653, 9.734, 1.882], [7.088, 7.152, 2.401], [3.254, 7.549, 1.39], [10.927, 9.439, 4.477], [2.32, 9.282, 3.859], [8.562, 4.184, 9.542], [4.278, 3.094, 7.71], [3.253, 3.835, 10.14], [10.651, 1.365, 10.749], [3.235, 6.142, 6.048], [5.044, 5.631, 2.195], [4.814, 1.47, 0.177], [2.141, 0.344, 8.408], [10.755, 8.9, 9.842], [10.086, 9.031, 7.115], [6.872, 10.502, 7.122], [6.102, 8.985, 9.272], [0.836, 3.679, 0.123], [1.505, 6.034, 10.298], [1.76, 4.251, 8.081], [7.223, 5.072, 7.495], [9.715, 4.0, 7.27], [2.13, 1.368, 0.586], [4.461, 10.529, 8.036], [0.541, 7.302, 3.072], [5.469, 8.218, 6.868], [7.849, 2.152, 3.546], [1.414, 9.872, 6.553], [8.436, 8.085, 8.836], [7.585, 8.38, 0.203], [7.369, 3.237, 0.606], [5.773, 6.597, 4.605], [8.172, 10.581, 9.945], [4.4, 1.058, 4.385]], "Si": [[0.244, 8.909, 5.981], [7.819, 0.506, 3.093], [3.365, 4.13, 8.49], [4.903, 10.952, 3.282], [6.275, 6.02, 3.22], [8.196, 3.843, 7.905], [8.113, 7.199, 1.158], [7.524, 4.549, 10.751], [3.548, 0.578, 0.568], [0.891, 8.898, 3.261], [5.74, 9.543, 7.725], [0.648, 2.037, 0.585], [3.946, 2.596, 3.911], [10.086, 8.175, 8.577], [2.108, 4.698, 10.907], [1.305, 0.348, 6.98], [10.085, 6.731, 3.064], [6.671, 3.212, 3.926], [3.501, 6.188, 2.088], [2.623, 5.149, 4.992], [3.103, 10.239, 8.95], [7.627, 9.084, 9.834]]}}, "run_times": ["melt and quench on the learned potential PET-MAD-S 1.6 (with VASP's single points, to correct its pressure), 6 runs (100 to 102 atoms): 4,630 to 7,564 s each on 4 vCPUs (AMD EPYC).", "r²SCAN+rVV10 relaxation in VASP, 6 runs (100 to 102 atoms): 299 to 1,142 s each on 16 vCPUs (AMD EPYC, Intel Xeon).", "r²SCAN response to a field in VASP, 4 runs (100 to 102 atoms): 1,218 to 2,420 s each on 16 vCPUs (AMD EPYC, Intel Xeon).", "r²SCAN response to a field in VASP (again, by damped steps, as the Born charges had missed their sum rule) (100 atoms): 3,008 s on 16 vCPUs (AMD EPYC).", "r²SCAN+rVV10 force constants in VASP, 4 runs (100 to 102 atoms): 552 to 771 s each on 16 vCPUs (AMD EPYC).", "r²SCAN+rVV10 elastic constants in VASP, 6 runs (100 to 102 atoms): 753 to 1,132 s each on 16 vCPUs (AMD EPYC, Intel Xeon).", "HSE06 levels in VASP, 4 runs (100 to 102 atoms): 181 to 348 s each on 16 vCPUs (AMD EPYC, Intel Xeon).", "r²SCAN optical spectrum in VASP, 4 runs (100 to 102 atoms): 513 to 734 s each on 16 vCPUs (AMD EPYC)."]}